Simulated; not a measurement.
{"formula": "HfPt9Al2", "space_group": "P4/mmm", "property": "orbital make-up of the electronic states", "method": {"name": "r²SCAN, with Löwdin's projections of the states", "program": "our DFT code", "known_error": "In our tests on 61 crystals, our DFT code and VASP agreed within 0.05 eV on a centre and 1 point on a share nine times in ten, but another choice of orbitals often changes a share by 10 to 60% of itself, and typically moves a centre by 0.1 eV, or by 0.3 for an early metal's d and 0.7 for a metal's p."}, "notes": ["Our DFT code projects the states on free atoms' orbitals, made orthogonal by Löwdin's method, and our own script averages over energy, so counts and shares are approximate.", "A shell's centre is the mean energy of the middle 80% of its filled states, over all its element's atoms, and its marks are the means around their 10% and 90% points. Its count includes its share of the bonds, so a formally empty shell has one too.", "Energies are from the Fermi level, and states are counted down to −12 eV, or −17 for Hf 5d and Al 3p. A shell may have gaps between its marks, so its centre is a mean and needn't be a level. Weight in a distant band can pull a mark far out, and the centre too.", "Densities of states are of both spins, and are converged to about 5%, except beside narrow peaks and in dips. Those at the Fermi level are averaged over about 0.1 eV, so beside a steep edge they take in its tail.", "The rest of the states lies in shells that aren't named, such as most elements' outer s, or in no orbital, as between the atoms. Most metals' empty p shells aren't projected on, so their neighbours' counts and shares take in part of that weight.", "These states are calculated without spin–orbit coupling, which would split Hf 5d and Pt 5d."], "values": {"filled_shells": {"Hf 5d": {"electrons_per_atom": 2.9, "centre_eV": -3.87, "lower_mark_eV": -6.6, "upper_mark_eV": -1.0}, "Pt 5d": {"electrons_per_atom": 8.9, "centre_eV": -3.63, "lower_mark_eV": -6.1, "upper_mark_eV": -1.2}, "Al 3p": {"electrons_per_atom": 2.1, "centre_eV": -5.03, "lower_mark_eV": -8.0, "upper_mark_eV": -1.6}}, "states_at_the_fermi_level_per_eV_per_atom": 0.53, "mean_states_per_eV_per_atom_in_ranges_from_the_fermi_level": {"−1.5 to 0 eV": 0.73, "−0.3 to 0 eV": 0.62, "0 to 0.3 eV": 0.4, "0 to 1.5 eV": 0.21}, "shares_at_the_fermi_level_percent": {"Pt 5d": 91, "Al 3p": 2, "Hf 5d": 2, "the rest": 6}, "states_at_the_fermi_level_per_eV_per_atom_of_its_element": {"Hf 5d": 0.11, "Pt 5d": 0.64, "Al 3p": 0.059}}, "structure": {"cell": {"a": 3.938, "c": 11.747}, "sites": [["Hf", "1a", 0, 0, 0], ["Pt", "1c", 0.5, 0.5, 0], ["Pt", "2e", 0, 0.5, 0.5], ["Pt", "2h", 0.5, 0.5, 0.3362], ["Pt", "4i", 0, 0.5, 0.1718], ["Al", "2g", 0, 0, 0.3397]], "relaxed_in": "r²SCAN", "starting_structure": "a calculated one from the Alexandria database"}, "ground_state": {"method": "r²SCAN", "program": "our DFT code", "energy_above_hull_meV_per_atom": 3, "magnetic_order": "none"}, "notes_on_the_results": {"notes": ["Within 1.5 eV of the Fermi level the density of states, per eV and atom and averaged over about 0.1 eV, is highest (1.05) at −1.15 eV. Within 1.5 eV of the Fermi level it is lowest (0.060) at +0.70 eV."]}, "run_times": {"this_property": ["Our DFT code, r²SCAN single point with density of states (12 atoms, 243 k-points, 1,734-point k-mesh for the density of states): 21 s on 16 vCPUs (AMD EPYC)."]}}